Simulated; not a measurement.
{"formula": "NbPt5Al4", "space_group": "Pmmm", "property": "plasma frequency and Fermi velocity", "method": {"name": "r²SCAN", "program": "The DFT code and BoltzTraP2 26.3.1", "known_error": "In our tests on 28 metals, its plasma frequencies missed the measured ones by 13% in the median and were mostly too high, most of all in the magnets Fe and FeSn, at 1.7 and 2.6 times the measured."}, "notes": ["BoltzTraP2 interpolated the bands from 1710 irreducible k-points. The sums over the Fermi surface are at 300 K, without spin–orbit coupling. The plasma frequency is Drude's, unscreened. All electrons are taken to have one mean free path λ, which isn't calculated. Correlations that make electrons heavier are left out."], "values": {"plasma_frequency_eV": 5.89, "rms_fermi_velocity_1e5_m_per_s": 7.06, "resistivity_times_mean_free_path_1e-16_ohm_m2": 11.2, "lowest_plasma_frequency_eV": 4.95, "highest_plasma_frequency_eV": 7.3, "resistivity_times_mean_free_path_along_best_axis_1e-16_ohm_m2": 7.64, "resistivity_times_mean_free_path_along_worst_axis_1e-16_ohm_m2": 14.8}, "structure": {"cell": {"a": 2.823, "b": 3.142, "c": 16.679}, "sites": [["Nb", "1a", 0, 0, 0], ["Pt", "1h", 0.5, 0.5, 0.5], ["Pt", "2t", 0.5, 0.5, 0.1164], ["Pt", "2t", 0.5, 0.5, 0.3052], ["Al", "2q", 0, 0, 0.2083], ["Al", "2q", 0, 0, 0.4024]], "relaxed_in": "r²SCAN", "starting_structure": "a calculated one from the Alexandria database"}, "ground_state": {"method": "r²SCAN", "program": "dft", "energy_above_hull_meV_per_atom": 97, "magnetic_order": "none"}, "notes_on_the_results": {"notes": ["The plasma frequency is 7.30 eV along b, 5.12 along c and 4.95 along a, with a root mean square of 5.89. On their own k-mesh, these sums have 0.39 states per eV and atom at the Fermi level.", "The resistivity times λ is 7.64 × 10⁻¹⁶ Ω m² along b, 14.2 along a and 14.8 along c, with a harmonic mean of 11.2."]}, "run_times": {"this_property": ["r²SCAN single point with band energies, 8 runs (10 atoms, 308 k-points): from 9 s (bands at 320 k-points) to 31 s (bands at 855 k-points) on 16 vCPUs, summing to 2.1 min.", "BoltzTraP2, band interpolation and Boltzmann transport, 4 runs (10 atoms): from 9 s (8 bands, 108 irreducible k-points) to 27 s (9 bands, 1,710 irreducible k-points) on 4 vCPUs, summing to 62 s.", "Together these used 38 vCPU-minutes."]}}